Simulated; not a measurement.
{"formula": "C16H15", "space_group": "P-1", "property": "spontaneous polarisation and its reversal", "method": {"name": "the symmetry of the structure as r²SCAN+rVV10 relaxed it, within 0.03 Å", "program": "dft", "known_error": "A shallow polar well can be lost in this method, as that of SbSI, a real ferroelectric, was in our tests."}, "caution": "The crystal's structure or ground state is in some doubt; see the notes after the results.", "structure": {"cell": {"a": 8.011, "b": 8.686, "c": 9.062, "alpha": 118.63, "beta": 92.65, "gamma": 101.54}, "sites": [["C", "2i", 0.0553, 0.4068, 0.1648], ["C", "2i", 0.0567, 0.8883, 0.1677], ["C", "2i", 0.0793, 0.2587, 0.8603], ["C", "2i", 0.0814, 0.7432, 0.8713], ["C", "2i", 0.1094, 0.5602, 0.3291], ["C", "2i", 0.1352, 0.8915, 0.035], ["C", "2i", 0.1366, 0.4073, 0.0288], ["C", "2i", 0.1559, 0.2681, 0.7267], ["C", "2i", 0.2426, 0.7081, 0.3618], ["C", "2i", 0.2699, 0.5594, 0.0602], ["C", "2i", 0.2821, 0.0481, 0.0701], ["C", "2i", 0.2884, 0.4154, 0.7563], ["C", "2i", 0.2978, 0.8674, 0.5389], ["C", "2i", 0.3197, 0.708, 0.2275], ["C", "2i", 0.343, 0.5601, 0.9218], ["C", "2i", 0.3639, 0.4237, 0.6112], ["H", "2i", 0.0446, 0.5625, 0.4325], ["H", "2i", 0.0992, 0.0033, 0.2962], ["H", "2i", 0.111, 0.1553, 0.5976], ["H", "2i", 0.1433, 0.7437, 0.7674], ["H", "2i", 0.1895, 0.8883, 0.6089], ["H", "2i", 0.2632, 0.176, 0.1699], ["H", "2i", 0.2913, 0.4862, 0.559], ["H", "2i", 0.2956, 0.0595, 0.9561], ["H", "2i", 0.3528, 0.9919, 0.5371], ["H", "2i", 0.3602, 0.2886, 0.5067], ["H", "2i", 0.3962, 0.8478, 0.6121], ["H", "2i", 0.4043, 0.0312, 0.1122], ["H", "2i", 0.4222, 0.8235, 0.2506], ["H", "2i", 0.4475, 0.675, 0.9466], ["H", "2i", 0.4979, 0.5037, 0.6521]], "relaxed_in": "r²SCAN+rVV10", "starting_structure": "a measured one from the Crystallography Open Database"}, "values": {"spontaneous_polarisation_μC_per_cm2": 0}, "ground_state": {"method": "r²SCAN+rVV10", "program": "dft", "energy_above_hull_meV_per_atom": 110, "magnetic_order": "none"}, "notes_on_the_results": {"notes": ["The polar starting structure relaxes into one that isn't polar, and so has nothing to reverse.", "The remaining notes are on the crystal's structure and ground state.", "The crystal's relaxation began in space group P1 with 62 atoms in the primitive cell, and ended within 0.03 Å of the higher symmetry of space group P-1.", "In our tests on crystals of molecules, so narrow a gap in r²SCAN+rVV10 was typically 25 to 40% narrower than HSE06's, which may itself be too narrow."]}}